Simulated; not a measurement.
{"formula": "Tl3NpBr2F6", "space_group": "P-3m1", "property": "relaxed structure and formation energy", "method": {"name": "r²SCAN", "program": "dft", "known_error": "On compounds of Pa to Cm in our tests, with or without rVV10, it missed over 50 measured formation enthalpies by 0.07 to 0.08 eV per atom and 147 volumes by 2.2% on average."}, "notes": ["The values with spin–orbit coupling rest on a further run, with no atom moved and the spins started along c. All the others leave it out. With Pa to Cm we haven't tested the coupling's effect on the formation energy against measurement, and it can differ much between functionals and between programs.", "The hull is built from a list of measured and predicted phases of these elements, in the same method. Most of those were relaxed by a learned potential and then loosely by DFT, which in a few left the potential's cell as it was.", "In our tests the cohesive energies of Th to Cm missed by up to 1 eV per atom.", "Without spin–orbit coupling, which lowers free atoms of Tl, Pb, Bi and Po, the cohesive energy is too high.", "Our list of phases has no other structure of this formula, so none was compared.", "A partly filled 5f shell has several states in r²SCAN, and a calculation can end in one that is up to 0.1 eV per atom above the lowest, with another gap and another ranking of the magnetic orders.", "The moments on neptunium are the spins alone, without the orbital moment, which opposes the spin and is usually as large or larger. The real moments on neptunium, and their order, may be quite different, or they may vanish.", "Neptunium has no stable isotope, so this crystal is radioactive.", "With spin–orbit coupling a gap in r²SCAN is usually too narrow, so it needn't be nearer the real one than the gap without.", "r²SCAN can choose the wrong magnetic order, or give one to a crystal that really has none."], "caution": "Some of these results are doubtful; see the notes after them.", "structure": {"cell": {"a": 8.293, "c": 4.734}, "sites": [["Tl", "3e", 0.5, 0, 0], ["Np", "1b", 0, 0, 0.5], ["Br", "2d", "1/3", "2/3", 0.4813], ["F", "6i", 0.1172, 0.8828, 0.7551]], "relaxed_in": "r²SCAN", "before_relaxation": {"source": "a calculated one from the Alexandria database", "space_group": "C2/m", "cell": {"a": 16.636, "b": 8.108, "c": 4.994, "beta": 91.48}, "sites": [["Tl", "2a", 0, 0, 0], ["Tl", "4f", 0.25, 0.25, 0.5], ["Np", "2d", 0, 0.5, 0.5], ["Br", "4i", 0.1943, 0, 0.9816], ["F", "4i", 0.3869, 0, 0.3129], ["F", "8j", 0.0435, 0.3123, 0.2578]]}}, "values": {"formation_energy_eV_per_atom": -2.461, "energy_above_hull_meV_per_atom": 68, "cohesive_energy_eV_per_atom": 4.01, "band_gap_eV": 0.41, "gap_is_direct": false, "least_direct_gap_eV": 0.46, "density_g_per_cm3": 6.62, "volume_Å3_per_atom": 23.5, "magnetic_order": "ferromagnetic", "kind_of_order_is_decided_in_this_method": false, "net_moment_μB_per_formula_unit": 2.0, "formation_energy_with_spin_orbit_eV_per_atom": -2.428, "band_gap_with_spin_orbit_eV": 0.31, "dimensions_of_bonding": 3, "is_polar": false, "nearest_neighbours_Å": {"Np–F": 2.07, "Tl–F": 3.05, "Tl–Br": 3.31}, "neighbours": {"Tl": "4 F at 3.05 Å and 4 Br (2 at 3.31 and 2 at 3.43 Å)", "Np": "6 F at 2.07 Å [NpF₆ octahedron]", "Br": "6 Tl (3 at 3.31 and 3 at 3.43 Å)", "F": "1 Np at 2.07 Å and 2 Tl at 3.05 Å"}, "lowest_mixture_of_other_formulas": [{"formula": "TlNpF5", "space_group": "P2_1/c", "share_of_atoms": 0.583, "formation_energy_eV_per_atom": -3.457, "structure_is_by_analogy": true}, {"formula": "Tl2Br3", "space_group": "C2/c", "share_of_atoms": 0.25, "formation_energy_eV_per_atom": -0.852, "structure_is_from": "the Materials Project"}, {"formula": "Tl3F5", "space_group": "Pnma", "share_of_atoms": 0.133, "formation_energy_eV_per_atom": -2.007, "structure_is_from": "Alexandria"}, {"formula": "TlBr", "space_group": "Cmcm", "share_of_atoms": 0.033, "formation_energy_eV_per_atom": -0.975, "structure_is_from": "the Materials Project"}], "energy_above_that_mixture_meV_per_atom": 68}, "notes_on_the_results": {"notes": ["DFT reaches this structure both by itself and after a learned potential has taken the relaxation's first steps. No distortion of lower symmetry was looked for, except any that an order of spins or orbitals brings, so the crystal may be unstable against one.", "Another state ties with parallel spins, which are shown by convention.", "The lowest orders that were compared lie within 1 meV per magnetic atom of each other, so in this method the crystal would order only below about 10 K, if at all, unless other pairs of spins couple more strongly.", "The crystal's relaxation began in space group C2/m with 12 atoms in the primitive cell, and ended within 0.03 Å of the higher symmetry of space group P-3m1.", "Through its 4 Br and 4 F, Tl shares faces with 4 Tl, edges with 2 Tl, and corners with 8 Tl and 4 Np. Through its 6 F, Np shares corners with 12 Tl.", "The formation energy is relative to hcp Tl, α-Np, solid Br₂ and F₂ molecules.", "The magnetic order is undecided, since the lowest states are too close to rank with confidence.", "The band gap is indirect, from A to Γ. Both edges of the gap belong to the majority spin. The least direct gap within one spin lies at A. r²SCAN puts the filled 5f levels of neptunium too high and the empty ones too low, so the real gap may be much wider than r²SCAN's, as it was by 1.5 to 2 eV in our tests of three dioxides.", "Spin–orbit coupling changes the gap by at most a third, and on average narrows the direct gaps by under a third of the least one, so the bands are taken not to be inverted by it.", "A run with spin–orbit coupling can settle in several states, so it was started both afresh and from the saved density of a run without the coupling. The start from the density gives the values with the coupling, since it ended 15 meV per Np atom below the fresh start, which had a gap of 0.25 eV. These starts can't rule out a still lower state. Each run that read the density was on the DFT code, and its time includes a repeat of the run that saved it."]}, "run_times": {"relaxation_and_ground_state": ["The learned potential PET-OMat, first guess at the structure, which DFT may not use (12 atoms): 15 s on 4 vCPUs (AMD EPYC).", "r²SCAN single point, 6 runs (12 atoms): from 18 s (45 k-points, light settings) to 59 s (32 k-points, spin-polarised) on 4 vCPUs (Intel Xeon), summing to 3.7 min.", "r²SCAN single point, 9 runs (spin-polarised): from 13 s (24 atoms, 3×3×3 k-mesh, light settings) to 1.8 min (12 atoms, 24 k-points) on 16 vCPUs (Intel Xeon), summing to 6.4 min.", "r²SCAN relaxation, unconverged (12 atoms, 60 k-points, spin-polarised, 30 steps): 13 min on 16 vCPUs (Intel Xeon).", "r²SCAN relaxation, 9 runs: from 24 s (12 atoms, 144 k-points, 2 steps) to 8.2 min (24 atoms, 36 k-points, spin-polarised, 10 steps) on 16 vCPUs (Intel Xeon), summing to 25 min.", "r²SCAN relaxation, 2 runs (12 atoms, 32 k-points): 42 s (3 steps) and 68 s (7 steps) on 4 vCPUs (Intel Xeon).", "r²SCAN single point with band energies, 2 runs (12 atoms, 192 k-points, spin-polarised): 39 s (bands at 10 k-points) and 57 s (bands at 115 k-points) on 16 vCPUs (Intel Xeon).", "r²SCAN single point with band energies (12 atoms, 45 k-points, bands at 11 k-points, spin-polarised): 34 s on 4 vCPUs (Intel Xeon).", "r²SCAN+SOC single point with band energies, 2 runs (12 atoms, 45 k-points): 98 s (bands at 11 k-points) and 3.9 min (with a search for the band edges over many further k-points) on 16 vCPUs (Intel Xeon).", "r²SCAN+SOC single point with band energies, 2 runs (12 atoms, 45 k-points): 3.2 min (bands at 11 k-points) and 18 min (with a search for the band edges over many further k-points) on 4 vCPUs (Intel Xeon).", "Together these used 15 vCPU-hours."]}}